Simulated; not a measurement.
{"material": "amorphous SiO₂/largely crystalline HfO₂ with an oxide layer of 75% Na and 25% Tb", "family": "dipole layers between amorphous silica and largely crystalline hafnia", "design": {"dopant": "Na", "codopant": "Tb", "share": 25}, "added_cations_1e14_per_cm2": {"Na": 5.44, "Tb": 1.81}, "method": "Learned potentials made this structure. NEP89 quenched the two films, and PET-MAD relaxed them, and then, with every mass set to 25 u, melted the middle of the stack at 5000 K, held it at 3200 K for 4.5 ps, cooled it to 1400 K in 9 ps and then to 100 K, and relaxed it. r²SCAN in our DFT code at 500 eV (PAW, Γ point, dipole correction) then relaxed it for up to 12 steps, towards 0.12 eV/Å. Atoms tagged 0 stayed where the potentials put them, and those tagged 2 moved as one body. The undoped stacks' and crystalline oxides' values were calculated beforehand in our DFT code, with the same PAW files. A threshold shift is the vacuum step of a blank, which is the same stack with a layer of HfO₂, less this stack's. The learned potential is poor for open 4f shells, so it melted Y in place of Tb, and only the DFT relaxation tells the two apart. There Tb is trivalent, with its 4f electrons held in the core, so their levels are left out of the gap.", "check_against_measurements": "This method missed its check: for six elements, differences between mean shifts were 0.32 V off, where 0.25 was allowed and predicting no change gives 0.44. That supports a large change's direction, and not its size. The other quantities are unchecked. No measured shift was compared for Na. No measured shift was compared for Tb.", "limits": "There is no silicon channel, gate metal or fixed charge, and the layer was put at the interface by hand. The potentials have no explicit long-range electrostatics. PET-MAD's energies favour large dipoles more than r²SCAN's do, so it probably exaggerates differences between layers. The slab's free faces can set its gap. The melt's height is fixed by an assumed volume for each oxide, which the added thickness mostly repeats.", "note": "This is one small glass. Its step scatters from glass to glass by 0.6 to 1.2 V, depending on the layer, so only the mean of many is a prediction. A state's shares are as our DFT code divides it among the atoms, and another division would give other shares.", "caution": "Some of these results are doubtful; see the notes after them.", "zero_of_the_shifts": "The blank only adds HfO₂ to HfO₂, which should shift nothing, yet its vacuum step lies 0.26 ± 0.05 V from that of the stack with no layer, for an unknown cause. So the zero of these shifts is unsure by about that much, and those from the blank were mostly more negative than the measured ones.", "threshold_shift_of_all_cells_V": {"mean": -1.317, "standard_error": 0.083, "cells": 126, "mean_from_the_stack_with_no_layer": -1.059}, "r2SCAN": {"vacuum_step_hafnia_less_silica_eV": 0.36, "slab_gap_eV": 3.784, "highest_filled_state_shares": {"O": 0.95, "Si": 0.0, "Hf": 0.04, "Na": 0.0, "Tb": 0.0}, "lowest_empty_state_shares": {"O": 0.68, "Si": 0.27, "Hf": 0.01, "Na": 0.04, "Tb": 0.0}, "threshold_shift_V": -2.035, "largest_force_left_eV_per_angstrom": 0.067, "dopants": {"Na": {"effective_coordination_number": 4.44, "oxygen_bond_angstrom": 2.418, "share_of_its_oxygens_on_Si": 0.42, "share_of_its_oxygens_on_Hf": 0.65}, "Tb": {"effective_coordination_number": 5.49, "oxygen_bond_angstrom": 2.305, "share_of_its_oxygens_on_Si": 0.4, "share_of_its_oxygens_on_Hf": 0.6}}, "Si_O_Si_bridges": 44, "oxygens_on_one_Si": 8, "O_O_bonds": 0}, "structure_from_the_learned_potentials": {"cell_angstrom": [10.5, 10.5, 28.0], "elements": "O O O Si O O O Si Si Si O O O O Si O O O O O O O O O O Si Si O O O Si Si O Si O O Si O O O Si Si Si O Si O O Si O O O O O O O O Si O Si O O Si Si O Si O Si Si O Si O O O Hf O O Hf O O Hf O O O Hf O O Hf Hf Hf O O Hf Hf O O O Hf Hf O O O O O O O Hf O Hf Hf Hf O O O O O O O Hf O O Hf O O Hf O Hf O O O Hf Hf O Hf O O O O O O O O Hf Hf O Na Na O Na O Na O Tb Na O Na O O Tb", "tags": "10011101101011011000001010011010111000100000101001110010001011000011011122122111111212222111221121222212211112121222111122112111111121211222212111111111111111", "positions_angstrom": [[5.157, 4.957, 13.757], [8.244, 7.063, 5.042], [1.873, 1.411, 6.861], [2.005, 4.408, 10.687], [1.384, 4.342, 12.132], [2.07, 5.977, 10.035], [1.326, 9.439, 7.13], [5.541, 7.77, 11.584], [10.258, 2.866, 9.446], [7.905, 9.722, 8.337], [5.537, 6.245, 11.041], [9.821, 8.393, 6.32], [4.736, 8.702, 10.513], [9.394, 2.045, 13.319], [4.308, 3.884, 6.25], [0.991, 1.161, 12.274], [5.851, 3.602, 9.82], [9.495, 9.501, 8.667], [7.973, 9.884, 5.127], [5.726, 4.216, 5.527], [7.394, 2.097, 5.394], [3.8, 10.243, 7.355], [1.245, 3.378, 9.662], [7.485, 3.846, 7.444], [7.373, 5.655, 9.404], [7.238, 3.66, 5.831], [0.405, 1.994, 6.61], [9.32, 4.174, 9.314], [10.341, 3.074, 16.306], [1.698, 5.361, 7.597], [5.089, 0.881, 12.699], [2.68, 9.256, 7.978], [3.532, 3.91, 10.483], [3.402, 9.6, 10.871], [7.167, 3.361, 14.499], [7.784, 0.582, 7.456], [1.443, 4.853, 6.066], [3.001, 4.612, 5.556], [7.005, 4.3, 11.955], [8.394, 4.509, 5.052], [8.338, 4.94, 8.301], [3.43, 1.327, 7.251], [1.965, 6.646, 8.536], [0.536, 7.417, 8.593], [7.524, 9.893, 11.402], [4.382, 4.26, 7.854], [9.549, 1.936, 10.564], [0.031, 8.687, 7.723], [7.431, 8.528, 7.299], [2.513, 9.756, 9.521], [3.937, 0.445, 11.606], [6.534, 0.504, 12.014], [0.649, 3.451, 5.974], [0.347, 5.81, 5.263], [7.249, 10.038, 9.761], [4.195, 2.248, 6.163], [9.213, 5.822, 5.578], [9.158, 5.789, 7.205], [6.445, 4.972, 10.589], [9.852, 1.128, 5.73], [2.432, 8.88, 14.412], [9.935, 1.19, 12.035], [8.248, 0.815, 5.903], [3.086, 7.684, 7.918], [8.273, 8.459, 5.883], [10.147, 2.132, 8.006], [3.129, 8.056, 13.234], [4.339, 3.372, 9.216], [3.798, 1.894, 8.723], [6.164, 3.787, 13.322], [2.654, 6.56, 13.564], [4.768, 7.983, 13.018], [9.195, 1.061, 20.682], [5.271, 9.898, 21.383], [7.377, 10.282, 15.434], [3.997, 2.755, 22.581], [5.47, 6.218, 21.07], [10.007, 9.961, 18.653], [9.561, 7.947, 20.217], [0.662, 4.461, 17.684], [10.326, 5.819, 19.022], [7.559, 4.975, 17.573], [5.751, 2.828, 18.941], [2.89, 7.781, 22.327], [2.39, 1.456, 14.944], [1.103, 4.431, 20.888], [5.364, 2.685, 21.04], [7.824, 1.018, 22.218], [0.433, 6.427, 20.87], [4.671, 4.256, 16.48], [3.321, 6.93, 16.313], [6.936, 6.831, 18.021], [2.65, 4.434, 22.19], [3.451, 9.736, 22.776], [8.805, 3.737, 20.355], [4.988, 6.234, 18.824], [0.032, 2.629, 21.147], [1.791, 10.282, 15.784], [6.07, 8.167, 21.872], [6.919, 6.006, 22.568], [3.857, 4.338, 20.545], [6.385, 4.404, 20.663], [3.23, 2.492, 18.336], [8.784, 9.539, 22.181], [1.196, 8.376, 21.418], [3.77, 5.385, 15.168], [0.29, 2.795, 18.977], [3.777, 0.608, 18.331], [7.623, 3.402, 18.724], [8.046, 7.64, 21.742], [4.883, 0.142, 14.105], [9.193, 2.688, 22.7], [1.763, 0.526, 17.72], [1.52, 2.764, 22.752], [1.621, 6.19, 22.631], [1.174, 0.772, 21.212], [3.515, 9.547, 16.875], [10.372, 7.718, 18.026], [9.027, 10.275, 11.849], [8.301, 1.859, 17.669], [10.282, 9.868, 20.619], [3.924, 7.808, 20.669], [10.314, 0.489, 15.808], [10.376, 1.291, 17.703], [6.208, 0.075, 22.958], [4.106, 4.21, 18.394], [4.853, 9.553, 19.192], [2.406, 5.128, 18.12], [5.328, 0.826, 17.027], [1.169, 6.9, 15.152], [3.697, 7.834, 18.186], [2.51, 8.641, 11.837], [7.957, 4.332, 22.066], [0.666, 8.512, 16.311], [6.488, 0.957, 20.654], [1.811, 7.84, 18.79], [8.46, 7.88, 17.416], [6.718, 2.771, 22.548], [9.349, 6.064, 22.078], [3.874, 0.959, 20.704], [4.076, 6.046, 22.589], [5.534, 9.786, 15.836], [2.75, 1.154, 22.351], [0.018, 6.072, 16.617], [9.078, 8.801, 15.212], [4.465, 2.248, 15.46], [5.764, 8.044, 16.906], [7.183, 0.005, 18.468], [5.182, 2.488, 12.928], [0.653, 6.675, 12.004], [10.184, 6.954, 13.995], [1.095, 2.812, 13.953], [7.38, 1.968, 9.534], [7.057, 8.374, 11.764], [8.763, 5.224, 15.288], [1.917, 4.68, 15.177], [7.198, 6.99, 20.006], [8.399, 1.701, 15.262]]}, "structure_after_r2SCAN": {"cell_angstrom": [10.5, 10.5, 28.0], "elements": "O O O Si O O O Si Si Si O O O O Si O O O O O O O O O O Si Si O O O Si Si O Si O O Si O O O Si Si Si O Si O O Si O O O O O O O O Si O Si O O Si Si O Si O Si Si O Si O O O Hf O O Hf O O Hf O O O Hf O O Hf Hf Hf O O Hf Hf O O O Hf Hf O O O O O O O Hf O Hf Hf Hf O O O O O O O Hf O O Hf O O Hf O Hf O O O Hf Hf O Hf O O O O O O O O Hf Hf O Na Na O Na O Na O Tb Na O Na O O Tb", "tags": "10011101101011011000001010011010111000100000101001110010001011000011011122122111111212222111221121222212211112121222111122112111111121211222212111111111111111", "positions_angstrom": [[4.997, 5.058, 13.53], [8.244, 7.063, 5.042], [1.873, 1.411, 6.861], [1.975, 4.389, 10.675], [1.282, 4.315, 12.079], [2.058, 5.958, 10.019], [1.326, 9.439, 7.13], [5.419, 7.8, 11.494], [10.244, 2.857, 9.442], [7.905, 9.722, 8.337], [5.433, 6.307, 10.867], [9.821, 8.393, 6.32], [4.667, 8.79, 10.436], [9.205, 2.092, 13.161], [4.308, 3.884, 6.25], [0.87, 1.058, 12.317], [5.836, 3.639, 9.791], [9.495, 9.501, 8.667], [7.973, 9.884, 5.127], [5.726, 4.216, 5.527], [7.394, 2.097, 5.394], [3.8, 10.243, 7.355], [1.241, 3.36, 9.627], [7.485, 3.846, 7.444], [7.369, 5.7, 9.358], [7.238, 3.66, 5.831], [0.405, 1.994, 6.61], [9.313, 4.178, 9.323], [10.194, 3.156, 16.034], [1.698, 5.361, 7.597], [4.995, 0.978, 12.546], [2.68, 9.256, 7.978], [3.509, 3.907, 10.479], [3.331, 9.691, 10.794], [7.015, 3.48, 14.396], [7.784, 0.582, 7.456], [1.443, 4.853, 6.066], [3.001, 4.612, 5.556], [6.969, 4.428, 11.891], [8.394, 4.509, 5.052], [8.338, 4.94, 8.301], [3.43, 1.327, 7.251], [1.965, 6.646, 8.536], [0.536, 7.417, 8.593], [7.423, 9.883, 11.378], [4.382, 4.26, 7.854], [9.529, 1.884, 10.508], [0.031, 8.687, 7.723], [7.431, 8.528, 7.299], [2.437, 9.843, 9.457], [3.85, 0.576, 11.44], [6.445, 0.565, 11.873], [0.649, 3.451, 5.974], [0.347, 5.81, 5.263], [7.204, 9.999, 9.732], [4.195, 2.248, 6.163], [9.213, 5.822, 5.578], [9.158, 5.789, 7.205], [6.395, 5.046, 10.516], [9.852, 1.128, 5.73], [2.301, 8.922, 14.221], [9.839, 1.156, 12.003], [8.248, 0.815, 5.903], [3.086, 7.684, 7.918], [8.273, 8.459, 5.883], [10.147, 2.132, 8.006], [2.977, 8.069, 13.07], [4.321, 3.375, 9.217], [3.798, 1.894, 8.723], [6.048, 3.901, 13.201], [2.45, 6.581, 13.336], [4.62, 7.972, 12.908], [9.073, 1.105, 20.398], [5.15, 9.941, 21.098], [7.236, 10.284, 15.156], [3.876, 2.799, 22.296], [5.349, 6.262, 20.786], [9.814, 10.02, 18.377], [9.441, 7.993, 19.924], [0.57, 4.532, 17.411], [10.21, 5.865, 18.746], [7.441, 5.013, 17.302], [5.598, 2.881, 18.661], [2.769, 7.824, 22.042], [2.331, 1.517, 14.864], [0.981, 4.475, 20.603], [5.243, 2.729, 20.756], [7.703, 1.062, 21.934], [0.312, 6.471, 20.586], [4.59, 4.391, 16.241], [3.15, 7.021, 16.053], [6.782, 6.857, 17.739], [2.529, 4.478, 21.905], [3.33, 9.779, 22.491], [8.685, 3.781, 20.069], [4.864, 6.279, 18.563], [-0.089, 2.673, 20.862], [1.67, 10.313, 15.588], [5.949, 8.21, 21.587], [6.798, 6.049, 22.283], [3.736, 4.382, 20.26], [6.264, 4.447, 20.379], [3.099, 2.555, 17.902], [8.663, 9.583, 21.896], [1.075, 8.419, 21.133], [3.603, 5.463, 14.967], [0.192, 2.866, 18.688], [3.662, 0.674, 18.084], [7.477, 3.459, 18.47], [7.924, 7.683, 21.457], [4.738, 0.198, 13.904], [9.072, 2.732, 22.415], [1.618, 0.526, 17.545], [1.398, 2.808, 22.468], [1.5, 6.233, 22.347], [1.053, 0.816, 20.927], [3.396, 9.61, 16.647], [10.199, 7.779, 17.772], [8.923, 10.243, 11.825], [8.18, 1.911, 17.444], [10.161, 9.912, 20.334], [3.803, 7.852, 20.384], [10.225, 0.615, 15.547], [10.263, 1.338, 17.469], [6.087, 0.119, 22.673], [3.964, 4.269, 18.139], [4.748, 9.588, 18.917], [2.293, 5.245, 17.9], [5.248, 0.85, 16.8], [0.973, 6.958, 14.924], [3.552, 7.885, 17.967], [2.417, 8.702, 11.683], [7.835, 4.375, 21.781], [0.465, 8.589, 16.044], [6.366, 1.0, 20.369], [1.65, 7.944, 18.513], [8.29, 7.937, 17.161], [6.597, 2.814, 22.264], [9.228, 6.108, 21.793], [3.753, 1.002, 20.42], [3.954, 6.09, 22.305], [5.396, 9.809, 15.612], [2.629, 1.198, 22.066], [-0.152, 6.134, 16.372], [8.926, 8.842, 14.919], [4.359, 2.337, 15.343], [5.604, 8.047, 16.609], [7.116, -0.004, 18.22], [5.125, 2.578, 12.75], [0.438, 6.576, 11.821], [9.995, 7.004, 13.755], [0.895, 2.82, 13.985], [7.3, 1.936, 9.805], [6.932, 8.383, 11.754], [8.586, 5.26, 15.091], [1.752, 4.739, 15.075], [7.081, 7.03, 19.713], [8.201, 1.743, 15.104]]}, "notes_on_the_results": {"known_limit": "Where our DFT code holds a lanthanide's 4f shell in the core, it uses pslibrary's PAW files with an added f projector. That projector was set by agreement with VASP, so a repeat in VASP isn't wholly independent. "}, "run_times": ["melt and quench of 2 cells with the learned potential PET-MAD, 64 runs (158 atoms): 2,491 to 6,196 s each on 4 vCPUs (AMD EPYC, Intel Xeon).", "r²SCAN relaxation in our DFT code, 127 runs (158 atoms): 100 to 1,220 s each on 16 vCPUs (AMD EPYC, Intel Xeon).", "HSE06 single point in our DFT code, 4 runs (158 atoms): 748 to 918 s each on 16 vCPUs (Intel Xeon)."]}